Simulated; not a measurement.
{"formula": "Tl2(PF6)Cl", "space_group": "R-3m", "property": "electric field gradients and quadrupole couplings", "method": {"name": "r²SCAN", "program": "dft", "known_error": "In our tests on 74 crystals, 83 quadrupole couplings of various elements lay typically 10% from the measured ones, and within 25% four times in five, though small ones can be far off."}, "notes": ["The gradients are for atoms at rest. Vzz is the tensor's principal value of largest size. A coupling is the size of eQVzz/h, for the isotope's tabulated quadrupole moment Q (Stone, IAEA, INDC(NDS)-0833, 2021). A site's number counts its element's sites in the structure's order.", "Spin–orbit coupling is left out, which can move the gradients at and beside Tl. In our tests it moved some heavy elements' by next to nothing, and Bi's in Bi₂Se₃ by over half.", "We haven't compared a gradient at Tl1 and Tl2 with measurement, so the known error doesn't cover it.", "The remaining notes are on the crystal's structure and ground state.", "Without spin–orbit coupling, the gap in r²SCAN of a halide of Tl or Pb is typically about 10% too narrow.", "With spin–orbit coupling a gap in r²SCAN is usually too narrow, so it needn't be nearer the real one than the gap without."], "structure": {"cell": {"a": 5.089, "c": 49.968}, "sites": [["Tl", "6c", 0, 0, 0.1153], ["Tl", "6c", 0, 0, 0.2823], ["P", "3a", 0, 0, 0], ["P", "3b", 0, 0, 0.5], ["Cl", "6c", 0, 0, 0.4161], ["F", "18h", 0.1495, 0.8505, 0.0187], ["F", "18h", 0.1497, 0.8503, 0.4813]], "relaxed_in": "r²SCAN", "starting_structure": "a calculated one from the Alexandria database"}, "values": {"sites": {"Tl1": {"Vzz_1e21_V_per_m2": 3.5, "asymmetry": 0.0}, "Tl2": {"Vzz_1e21_V_per_m2": 4.19, "asymmetry": 0.0}, "P1": {"Vzz_1e21_V_per_m2": -0.161, "asymmetry": 0.0}, "P2": {"Vzz_1e21_V_per_m2": -0.146, "asymmetry": 0.0}, "Cl": {"Vzz_1e21_V_per_m2": -4.0, "asymmetry": 0.0, "Vzz_axis": "along c", "isotope": "35Cl", "quadrupole_coupling_size_MHz": 7.9, "highest_NQR_line_MHz": 3.95}, "F1": {"Vzz_1e21_V_per_m2": 18.5, "asymmetry": 0.06}, "F2": {"Vzz_1e21_V_per_m2": 18.7, "asymmetry": 0.08}}}, "ground_state": {"method": "r²SCAN", "program": "dft", "energy_above_hull_meV_per_atom": 29, "magnetic_order": "none"}, "notes_on_the_results": {"notes": ["By Löwdin's projections, Cl's p orbital along the axis of Vzz holds 1.88 electrons, and the two across it 1.82 each on average. These counts move charge from anions to cations, so they compare only between sites with like neighbours, and to about 0.03 electron. In our tests an imbalance of under 0.2 electron followed the gradient poorly."]}, "run_times": {"this_property": ["r²SCAN single point with electric field gradients (20 atoms, 121 k-points): 28 s on 4 vCPUs (Intel Xeon).", "r²SCAN single point (20 atoms, 121 k-points): 39 s on 4 vCPUs (Intel Xeon).", "Together these used 4.5 vCPU-minutes."]}}